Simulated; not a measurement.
{"what": "The least recoil energy that knocks ZnF off a surface, as in sputtering and in the ion step of plasma atomic layer etching", "surface": "a rearranged form of fluorinated wurtzite ZnO(10-10), with F", "kick": "It's given to the group ZnF, led by its Zn, with ligands that it shared with its neighbours, along the outward normal. All its atoms get the same velocity, whereas a real collision usually hits one. Of a recoil of the Zn alone, only 77% would be the motion of the group as a whole, so its threshold could be quite different.", "series": "Other records change the material, its ending, the modifier, its coverage, the kicked atoms or the angle.", "method": "Born–Oppenheimer molecular dynamics in plane-wave PAW DFT, with r²SCAN in VASP, a cutoff of 400 eV and no dipole correction. It has Γ alone, Gaussian smearing of 0.08 eV, whose free energy it follows, and the PAW files F, O and Zn.", "search": "The kicked atoms are given one common velocity, and the rest start still, at 0 K. Velocity Verlet moves them on VASP's forces, with no thermostat and a time step that keeps each move under about 0.1 Å. As bonds stretch, the electrons are solved again from spin-polarised starts, and a lower state is taken. A trial near the threshold then goes back to about where that state became the lower. The energy that it still gains is added to the outward motion of the kicked atoms and their ligands. A trial ends once the leading atom has turned back, or has come clear, with whatever it carries, by 2.5 Å more than the covalent radii's sum and at least 4 Å, or by 0.8 Å less once it's over the whole slab and pulled by under 0.2 eV/Å. One that does neither in 1.6 ps or 700 steps, or that nears the slab's next image, counts as not leaving. One that is clear counts as leaving if it has energy to spare. That is its kinetic energy along the normal, less the binding that remains and the numerical drift of the total energy, of which a hot molecule, or one with atoms that weren't kicked, is charged only its rise's share. The binding comes from the slab and the fragment calculated apart, each neutral and as it stands. Kicks are tried until one that takes it off and one that doesn't lie within 6%. That assumes that a stronger kick never does less, which can fail where the atom runs into others or can take them with it. Where that seemed likely, a weaker kick was tried too.", "limits": "This is one site and one direction, and counts only the first flight. What leaves is taken to be neutral, and the electrons stay in their lowest state that was found. Their total spin is free to change, which a real flight may be too quick for, and would then cost more. There are no vibrations, which would spread the threshold, and no spin–orbit coupling, which would lower it for a heavy open-shell atom. It isn't the ion energy at which sputtering begins, since an ion passes on only part of its energy, and that has to be turned outwards.", "check_against_measurements": "Three thresholds in r²SCAN were checked against electron-beam damage. A threshold's largest part is the energy to free an atom, which was checked by 24 elements' cohesive energies, without zero-point or spin–orbit terms. In r²SCAN those are a mean of 0.36 eV (6%) off, and the differences between elements 0.51 eV (25%), of which 94% have the right sign. The three thresholds meet the marks that were set beforehand, and those differences miss theirs, of 20%. Neither check has a surface of this sort, so it's unchecked.", "slab": "Zn₆₄F₃₂O₄₈, over 134 Å². The slab was cut from the bulk crystal, with 4 bilayers, of which the lowest 2 are held. Some of the top layer's O were each exchanged for two F, at places that were sought with the learned potential PET-MAD and ranked in r²SCAN+rVV10. That layer is an oxyfluoride, with about a quarter of the F below the surface. Its back has the same ending, which is held too. All that, and any count in its name, describes the surface as it was first made. A further search with nothing added, on learned potentials and then in DFT, found a rearranged form, which is the start here. Its energy against the first, in eV a cell, is -0.33 in r²SCAN+rVV10, +0.17 in RPBE and -0.14 in rev-vdW-DF2. Back bonds broken: 8 Zn–F and 6 Zn–O. New ones: 7 Zn–O and 8 Zn–F. A real surface needn't have this form. Its lattice is r²SCAN+rVV10's, from our DFT code. Its free atoms were relaxed in r²SCAN in VASP, to a largest force of 0.04 eV/Å.", "threshold_in_r²SCAN": {"eV": 6.03, "between_eV": [5.8, 6.119], "found": "where the spare energy vanishes, by interpolation", "the_Zn_leaves_just_above_it_as": "ZnF₂"}, "the_kicked_atoms": {"about": "In r²SCAN, before the kick. Bonds are judged by distance, up to 1.25 times the covalent radii's sum, but none is counted between a compound's cations, and only one for an H on a non-metal. Bader's charges scatter by about 0.1 e between like atoms.", "kicked_mass_Da": 84.4, "depth_of_the_Zn_under_the_highest_atom_Å": 1.34, "bonds_to_the_rest_Å": {"Zn–F": [1.94, 2.08, 2.2], "Zn–O": [1.98], "F–Zn": [1.92]}, "bonds_within_the_group_Å": {"Zn–F": [1.92]}, "in_the_way": "Going straight, a kicked Zn would pass 1.41 Å from F 142. They're 1.94 Å apart at rest, and their covalent radii sum to 1.79. That atom is carried off too.", "Bader_charges_e": {"the_kicked_Zn": 1.44, "the_whole_group": 0.71, "mean_of_the_atoms_that_hold_it": {"F": -0.77, "O": -1.24, "Zn": 1.41}}, "the_slab's_gap_on_these_k_points_eV": 1.81}, "frozen_removal_energy": {"about": "The energy to take the kicked atoms far away with every atom frozen, theirs and the slab's, as single points on the r²SCAN structure. The slab and the free atoms are each neutral, and each the lowest that a few starting spins led to. The other methods start from r²SCAN's electronic states, and only rVV10 has long-range dispersion. Nothing relaxes, so it's more than a desorption energy.", "eV": {"r²SCAN": 7.9, "r²SCAN+rVV10": 8.17, "PBEsol": 7.58, "RPBE": 5.94, "HSE06": 7.72}, "the_methods": "agree that it costs energy", "spread_eV": 2.23, "spread_%_of_r²SCAN's": 28.2, "moments_in_r²SCAN_μB": {"free ZnF": 1, "the slab that is left": 0.99}}, "trials_in_r²SCAN": [{"kick_eV": 5.498, "outcome": "ZnF₂ comes clear, but would fall back", "after_fs": 381, "steps_calculated": 129, "highest_rise_of_the_group's_centre_Å": 3.14, "kinetic_energy_along_the_normal_eV": 0.0, "binding_that_remains_eV": 0.2, "spare_eV": -0.31, "drift_of_the_total_energy_%_of_the_kick": 7.3}, {"kick_eV": 5.8, "outcome": "ZnF₂ comes clear, but would fall back", "after_fs": 340, "steps_calculated": 116, "highest_rise_of_the_group's_centre_Å": 3.44, "binding_that_remains_eV": 0.14, "spare_eV": -0.2, "drift_of_the_total_energy_%_of_the_kick": 6.1}, {"kick_eV": 6.119, "outcome": "ZnF₂ leaves", "after_fs": 233, "steps_calculated": 82, "highest_rise_of_the_group's_centre_Å": 3.38, "binding_that_remains_eV": 0.04, "spare_eV": 0.08, "drift_of_the_total_energy_%_of_the_kick": 4.9}, {"kick_eV": 6.505, "outcome": "ZnF₂ leaves", "after_fs": 199, "steps_calculated": 71, "highest_rise_of_the_group's_centre_Å": 3.53, "spare_eV": 0.36, "drift_of_the_total_energy_%_of_the_kick": 3.2}, {"kick_eV": 6.863, "outcome": "ZnF₂ leaves", "after_fs": 185, "steps_calculated": 66, "highest_rise_of_the_group's_centre_Å": 3.74, "binding_that_remains_eV": 0.16, "drift_of_the_total_energy_%_of_the_kick": 3.4}, {"kick_eV": 11.36, "outcome": "ZnF₂ leaves", "after_fs": 114, "steps_calculated": 54, "highest_rise_of_the_group's_centre_Å": 4.43, "kinetic_energy_along_the_normal_eV": 5.08, "binding_that_remains_eV": 0.23, "spare_eV": 4.68, "drift_of_the_total_energy_%_of_the_kick": 1.6}], "the_slowest_flight_that_left": {"about": "In r²SCAN, after the kick of 6.119 eV. The rise, the kinetic energy and the pull are along the normal, for the centre of mass of the kicked atoms with any ligands that hung on them, less any that have broken away. Their moment is that within the PAW spheres, which hold only part of it.", "columns": ["fs", "rise_Å", "kinetic_energy_eV", "the_cell's_potential_energy_eV", "pull_back_eV_per_Å", "moment_μB"], "rows": [[15.28, 0.55, 4.67, 1.13, 4.16, 0.0], [32.36, 1.05, 3.15, 2.08, 2.06, 0.0], [53.36, 1.57, 2.3, 2.95, 1.37, 0.0], [74.36, 2.01, 1.72, 3.13, 0.8, 0.0], [104.36, 2.54, 0.91, 4.11, 2.23, 0.0], [146.36, 3.02, 0.38, 4.81, 1.85, 0.0]], "hardest_pull_eV_per_Å": 4.16, "at_a_rise_of_Å": 0.46, "as_ZnF₂_comes_clear": {"angle_from_the_normal_deg": 35, "kinetic_energy_of_its_sideways_motion_eV": 0.13, "kinetic_energy_of_its_rotation_and_vibration_eV": 0.73, "kinetic_energy_of_the_slab_eV": 0.72, "largest_move_of_an_atom_of_the_slab_Å": 0.83}}, "tests_of_the_method": {"The frozen removal energy in r²SCAN on a shifted 2×2 mesh": {"eV": 7.91, "difference_eV": 0.0, "difference_%": 0.1}}, "structure": {"about": "In Å, with atoms counted from 0.", "cell": [[12.903, 0.0, 0.0], [0.0, 10.392, 0.0], [0.0, 0.0, 26.8]], "symbols": ["F", "F", "F", "F", "F", "F", "F", "F", "Zn", "Zn", "Zn", "Zn", "Zn", "Zn", "Zn", "Zn", "O", "O", "O", "O", "F", "F", "F", "F", "O", "O", "O", "O", "Zn", "Zn", "Zn", "Zn", "Zn", "Zn", "Zn", "Zn", "F", "F", "F", "F", "Zn", "Zn", "Zn", "Zn", "O", "O", "O", "O", "O", "O", "O", "O", "Zn", "Zn", "Zn", "Zn", "Zn", "Zn", "Zn", "Zn", "Zn", "Zn", "Zn", "Zn", "O", "O", "O", "O", "O", "O", "O", "O", "O", "O", "O", "O", "O", "O", "O", "O", "Zn", "Zn", "Zn", "Zn", "Zn", "Zn", "Zn", "Zn", "Zn", "Zn", "Zn", "Zn", "O", "O", "O", "O", "O", "O", "O", "O", "Zn", "Zn", "Zn", "Zn", "F", "F", "F", "Zn", "Zn", "Zn", "Zn", "Zn", "Zn", "Zn", "Zn", "O", "O", "Zn", "Zn", "Zn", "Zn", "Zn", "Zn", "Zn", "Zn", "O", "F", "F", "F", "F", "F", "F", "O", "F", "O", "F", "O", "F", "F", "F", "O", "F", "F", "O"], "positions": [[0.228, 5.084, 2.0], [0.231, 10.291, 2.0], [6.679, 10.28, 2.001], [6.679, 5.086, 2.002], [3.348, 4.795, 2.56], [3.35, 9.99, 2.565], [9.8, 4.792, 2.568], [9.803, 9.985, 2.575], [11.598, 0.092, 3.164], [5.142, 5.278, 3.165], [5.143, 0.086, 3.165], [11.596, 5.282, 3.166], [1.609, 5.006, 3.352], [1.609, 10.204, 3.354], [8.059, 5.004, 3.354], [8.057, 10.197, 3.355], [4.894, 1.881, 3.752], [11.345, 1.885, 3.753], [4.891, 7.072, 3.755], [11.343, 7.074, 3.755], [8.106, 1.809, 3.923], [8.105, 7.008, 3.924], [1.655, 7.01, 3.924], [1.657, 1.815, 3.924], [0.065, 9.74, 4.562], [6.515, 4.541, 4.564], [6.512, 9.736, 4.564], [0.067, 4.546, 4.565], [12.815, 7.821, 4.645], [6.362, 7.818, 4.645], [6.365, 2.623, 4.646], [12.816, 2.628, 4.646], [3.392, 7.582, 4.68], [9.842, 7.583, 4.68], [9.843, 2.387, 4.68], [3.394, 2.386, 4.68], [2.96, 4.326, 4.984], [2.952, 9.521, 4.988], [9.396, 4.321, 4.989], [9.393, 9.515, 4.994], [0.011, 10.362, 6.412], [6.464, 5.165, 6.413], [6.462, 10.361, 6.413], [0.012, 5.168, 6.414], [0.014, 1.943, 6.505], [0.015, 7.14, 6.506], [6.466, 7.138, 6.506], [6.466, 1.941, 6.506], [9.68, 1.92, 6.573], [3.229, 1.921, 6.574], [3.228, 7.118, 6.574], [9.68, 7.115, 6.574], [3.212, 5.186, 6.766], [9.664, 5.185, 6.766], [3.213, 10.382, 6.767], [9.664, 10.382, 6.767], [1.595, 2.583, 7.441], [8.047, 7.78, 7.441], [8.046, 2.583, 7.441], [1.595, 7.781, 7.441], [11.326, 7.766, 7.447], [4.876, 7.765, 7.447], [4.875, 2.57, 7.447], [11.327, 2.569, 7.447], [11.336, 4.541, 7.481], [11.336, 9.738, 7.481], [4.884, 4.542, 7.481], [4.884, 9.737, 7.481], [1.552, 4.545, 7.519], [1.551, 9.742, 7.519], [8.002, 4.544, 7.52], [8.002, 9.741, 7.52], [8.008, 1.959, 9.364], [8.039, 7.165, 9.313], [1.623, 7.173, 9.37], [1.573, 1.948, 9.325], [4.833, 7.181, 9.369], [4.801, 1.895, 9.289], [11.303, 7.165, 9.316], [11.339, 1.948, 9.303], [11.297, 10.384, 9.358], [4.845, 10.299, 9.396], [11.309, 5.191, 9.338], [4.916, 5.208, 9.359], [1.61, 5.198, 9.371], [8.04, 5.191, 9.406], [7.971, 10.375, 9.393], [1.602, 10.371, 9.398], [9.668, 7.86, 10.129], [3.227, 7.73, 10.398], [9.679, 2.581, 10.117], [3.215, 2.616, 10.139], [9.698, 4.523, 10.24], [3.25, 4.572, 10.286], [3.206, 9.713, 10.325], [9.653, 9.807, 10.306], [6.437, 9.776, 10.42], [0.008, 4.47, 10.222], [6.452, 4.491, 10.318], [-0.023, 9.773, 10.357], [0.0, 2.496, 10.408], [6.466, 7.787, 10.373], [6.371, 2.56, 10.279], [-0.008, 7.793, 10.314], [9.629, 6.955, 11.88], [10.309, 1.947, 11.898], [2.822, 1.758, 11.928], [3.426, 10.256, 12.199], [9.684, 4.893, 12.175], [9.577, 10.438, 12.183], [3.419, 5.194, 12.159], [12.801, 0.087, 12.172], [6.444, -0.052, 12.373], [6.452, 5.029, 12.273], [12.879, 5.116, 12.012], [0.045, 2.0, 12.331], [-0.064, 7.07, 12.108], [7.99, 7.27, 13.503], [8.162, 2.787, 13.881], [1.507, 7.582, 13.177], [1.525, 2.472, 13.553], [11.564, 2.881, 13.633], [5.056, 7.717, 13.25], [4.854, 2.762, 13.759], [11.485, 6.854, 13.645], [6.536, 6.995, 12.115], [5.521, 1.858, 11.975], [6.4, 7.35, 14.666], [6.486, 2.164, 14.6], [7.961, 1.284, 12.43], [9.91, 2.291, 14.488], [8.158, 9.241, 12.957], [11.355, 4.801, 13.143], [11.207, 9.734, 12.991], [4.881, 9.634, 13.163], [3.181, 2.124, 14.456], [3.221, 7.162, 12.373], [13.156, 7.325, 14.639], [1.668, 4.439, 12.887], [9.734, 7.126, 14.387], [8.098, 4.497, 13.096], [1.579, 9.652, 12.957], [0.146, 2.753, 14.89], [4.837, 4.522, 13.15]], "held_atoms": [0, 1, 2, 3, 4, 5, 6, 7, 8, 9, 10, 11, 12, 13, 14, 15, 16, 17, 18, 19, 20, 21, 22, 23, 24, 25, 26, 27, 28, 29, 30, 31, 32, 33, 34, 35, 36, 37, 38, 39, 40, 41, 42, 43, 44, 45, 46, 47, 48, 49, 50, 51, 52, 53, 54, 55, 56, 57, 58, 59, 60, 61, 62, 63, 64, 65, 66, 67, 68, 69, 70, 71], "kicked_atoms": [120, 135], "direction_of_the_kick": [0, 0, 1], "moves_of_over_0.2_Å_by_the_end_of_the_trial_at_6.119_eV": {"F 105": [-0.37, -0.07, 0.01], "F 106": [0.48, 0.07, 0.4], "Zn 107": [-0.03, -0.18, 0.11], "Zn 110": [-0.06, 0.15, 0.2], "Zn 120": [0.37, 0.52, 3.68], "Zn 121": [-0.21, -0.14, -0.38], "Zn 123": [0.04, -0.09, -0.22], "F 126": [0.42, 0.03, -0.04], "F 128": [-0.13, 0.18, 0.11], "F 129": [0.08, -0.34, 0.71], "F 131": [0.04, -0.29, -0.33], "F 135": [0.58, 1.17, 2.36], "F 137": [-0.1, 0.19, 0.03], "F 138": [-0.12, 0.71, 0.41], "F 142": [0.77, 0.0, 3.65]}}, "run_times": ["r²SCAN relaxation in VASP (144 atoms): 1,001 s on 32 vCPUs (Intel Xeon).", "single point in VASP (r²SCAN), 10 runs (141 to 144 atoms): 192 to 2,529 s each on 32 vCPUs (AMD EPYC, Intel Xeon).", "single points of a free atom or molecule in VASP, in several spin states (r²SCAN), 7 runs (2 to 3 atoms): 55 to 136 s each on 16 vCPUs (AMD EPYC, Intel Xeon).", "a leg of a r²SCAN trajectory in VASP, 20 runs (144 atoms): 1,325 to 5,377 s each on 32 vCPUs (AMD EPYC, Intel Xeon).", "single points in VASP (r²SCAN, r²SCAN+rVV10, PBEsol, RPBE), 2 runs (142 to 144 atoms): 382 to 1,773 s each on 32 vCPUs (AMD EPYC).", "single points of a free atom or molecule in VASP, in several spin states (r²SCAN, r²SCAN+rVV10, PBEsol, RPBE) (2 atoms): 81 s on 16 vCPUs (AMD EPYC).", "r²SCAN single point in VASP, with Bader's charges by critic2 (144 atoms): 342 s on 32 vCPUs (AMD EPYC).", "single points in VASP (r²SCAN, HSE06), 2 runs (142 to 144 atoms): 1,824 to 6,491 s each on 32 vCPUs (AMD EPYC).", "single points of a free atom or molecule in VASP, in several spin states (r²SCAN, HSE06) (2 atoms): 122 s on 16 vCPUs (AMD EPYC)."]}